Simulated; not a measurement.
{"formula": "Zr3Pd2N", "space_group": "Cmmm", "property": "plasma frequency and Fermi velocity", "method": {"name": "r²SCAN", "program": "The DFT code and BoltzTraP2 26.3.1", "known_error": "In our tests on 28 metals, its plasma frequencies missed the measured ones by 13% in the median and were mostly too high, most of all in the magnets Fe and FeSn, at 1.7 and 2.6 times the measured."}, "notes": ["BoltzTraP2 interpolated the bands from 2268 irreducible k-points. The sums over the Fermi surface are at 300 K, without spin–orbit coupling. The plasma frequency is Drude's, unscreened. All electrons are taken to have one mean free path λ, which isn't calculated. Correlations that make electrons heavier are left out."], "values": {"plasma_frequency_eV": 3.32, "rms_fermi_velocity_1e5_m_per_s": 3.23, "resistivity_times_mean_free_path_1e-16_ohm_m2": 17.1, "lowest_plasma_frequency_eV": 2.81, "highest_plasma_frequency_eV": 3.59, "resistivity_times_mean_free_path_along_best_axis_1e-16_ohm_m2": 15.7, "resistivity_times_mean_free_path_along_worst_axis_1e-16_ohm_m2": 19.8}, "structure": {"cell": {"a": 4.595, "b": 13.205, "c": 3.281}, "sites": [["Zr", "2a", 0, 0, 0], ["Zr", "4j", 0, 0.3785, 0.5], ["Pd", "4i", 0, 0.1968, 0], ["N", "2b", 0.5, 0, 0]], "relaxed_in": "r²SCAN", "starting_structure": "a calculated one from the Alexandria database"}, "ground_state": {"method": "r²SCAN", "program": "dft", "energy_above_hull_meV_per_atom": 93, "magnetic_order": "none"}, "notes_on_the_results": {"notes": ["The plasma frequency is 3.59 eV along b, 3.52 along c and 2.81 along a, with a root mean square of 3.32. On their own k-mesh, these sums have 0.67 states per eV and atom at the Fermi level.", "The resistivity times λ is 15.7 × 10⁻¹⁶ Ω m² along c, 16.3 along b and 19.8 along a, with a harmonic mean of 17.1."]}, "run_times": {"this_property": ["r²SCAN single point with band energies, 4 runs (6 atoms, 432 k-points): from 14 s (bands at 132 k-points) to 22 s (bands at 320 k-points) on 4 vCPUs, summing to 75 s.", "r²SCAN single point with band energies, 4 runs (6 atoms, 432 k-points): from 6 s (bands at 336 k-points) to 13 s (bands at 1,134 k-points) on 16 vCPUs (AMD EPYC), summing to 42 s.", "BoltzTraP2, band interpolation and Boltzmann transport, 4 runs (6 atoms): from 4 s (5 bands, 132 irreducible k-points) to 38 s (6 bands, 2,268 irreducible k-points) on 4 vCPUs (AMD EPYC), summing to 54 s.", "Together these used 20 vCPU-minutes."]}}